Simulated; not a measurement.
{"fragment": "NHNH", "formula": "H2N2", "covered_by": "F*, 14 in the cell, or 13.6 a nm²", "face": "Ir(111)", "about": "Part of a network of reactions for the thermal atomic layer deposition of Ir on itself. The slab was cut from the crystal at rev-vdW-DF2's lattice (a = 3.859 Å), and is 11.1 Å thick, with its lowest 67% of atoms held. In rev-vdW-DF2's tests of this slab with Cl, CO and an adatom, a finer k-mesh than the energies' moved an energy of adsorption by up to 0.02 eV (1.0%), a wider cell (where the site was the same) by 0.05 eV (2.3%), and more held layers by 0.06 eV (2.9%), where the percentages are of those energies' mean size.", "method": "Plane-wave PAW DFT in our DFT code. rev-vdW-DF2 made the structures and vibrations, from starts that learned potentials proposed, and r²SCAN+rVV10, optB88-vdW and RPBE are single points on those structures. optB88-vdW is close kin to rev-vdW-DF2, so their agreement shows little. RPBE has no dispersion, so it binds large fragments too weakly, to the slab and to each other. A star marks what is adsorbed. Energies are electronic, with no zero-point energy unless they say so. PET-MAD ran with D3 dispersion. The slab is Ir96, with its lowest 64 atoms held, in a cell of 1.03 nm² by 27.5 Å, with a dipole correction. Its k-mesh is 2×2 shifted for structures and 3×3 shifted for energies, which are extrapolated from a Gaussian smearing of 0.2 eV. Each energy had a search for lower electronic states. rev-vdW-DF2's also tested for a magnet, and the other methods have spin only where it found one. In a bond or a structure the slab's atoms are marked (s) and the layer's (l), and z is from the slab's highest atom under the layer alone. Atoms count as bonded within 1.22 times the sum of their covalent radii plus 0.1 Å, and hollows of different stacking aren't told apart. Wavenumbers are with the slab held still, so by the reduced mass the stretch of a bond to one of its atoms is too low, by up to about half where that atom is much the lighter. The layer is held still too, so the stretch of a heavy atom's bond to one of its light atoms can be several times too low. The layer's copies are spectators, and whatever the equation names is added to them. Every structure has that same count, which stay whole on the slab but are arranged anew, and its energy is taken against the layer alone, as its own search arranged it, which needn't be the lowest way. What is added can squeeze the spectators into the rest of a small cell, which can cost more than on a wide face at this coverage. Only a metal atom that is added, bare or in a complex, may bond to spectators, and not if one of its ligands is their like. Any other bond to one counts as another species, and so as another step. Whether such a layer would form, or last at a process's temperature, isn't tested here.", "the_layer_alone_in_rev-vdW-DF2": {"copies_by_their_bonds": {"F to 1 Ir": 14}}, "known_errors": ["Against 9 binding energies of H, O and small molecules on Ru, Rh and Ir, derived from measurements, the mean absolute error was 0.33 eV (29% of the mean size) in rev-vdW-DF2, 0.49 (43%) in r²SCAN+rVV10, 0.33 (29%) in optB88-vdW and 0.29 (25%) in RPBE. In rev-vdW-DF2, all of them were too strong. RPBE's error is mostly that of NH₃ and two alkanes, which it binds too weakly or not at all. In rev-vdW-DF2, 7 differences between them of over 0.2 eV (0.61 on average) were 25% off, and 100% had the right sign. So rev-vdW-DF2 missed our pass mark (0.2 eV and 25%, with differences under 50% off and 85% right in sign). Trends between faces are barely tested. No measured case had a halogen, a precursor or a large ligand, or was on Mo or a compound.", "That check is of clean faces. Among spectators only two values were checked, water's binding among O on Ru and CO's barrier to burning among O on Rh (with 0.44 of a layer, against the measured 0.5), and the mean absolute error was 0.18 eV (20% of the mean size) in rev-vdW-DF2, 0.33 (37%) in r²SCAN+rVV10, 0.18 (21%) in optB88-vdW and 0.27 (30%) in RPBE. These are too few for a pass.", "A lower arrangement may exist. A fragment that is no step's reactant has seldom had such a start.", "Of 161 random states and tops on covered faces, a search twice as long from another seed found one lower by over 0.1 eV for 29 (18%), by 1.12 eV at most, and only a higher one for 25. It found one for 1 of the 2 that had none.", "In 14 random cases with no spin in the narrower cells, VASP's r²SCAN+rVV10 gave the saddles' heights over their two ends within 0.008 eV of this program's on average (1.0% of their mean size), and 0.04 eV at worst."], "search": "The learned potential PET-MAD relaxed 56 starts, and then 32 changes to the lowest. Some were set aside, as it bonded to a spectator (1 start). Another learned potential relaxed the lowest again. DFT relaxed 3 of the proposed structures.", "reaction": "NHNH(g) → NHNH*", "its_energy_eV": {"covered": {"rev-vdW-DF2": -3.45, "r²SCAN+rVV10": -3.84, "optB88-vdW": -3.4, "RPBE": -2.23, "range": "1.61 eV, 50% of their mean size (0.44 eV without RPBE)", "signs": "agree"}, "clean": {"rev-vdW-DF2": -2.15, "r²SCAN+rVV10": -2.4, "optB88-vdW": -2.06, "RPBE": -1.29}}, "rise_from_the_clean_face_eV": {"rev-vdW-DF2": -1.29, "r²SCAN+rVV10": -1.44, "optB88-vdW": -1.34, "RPBE": -0.94, "range": "0.50 eV, 40% of their mean size (0.15 eV without RPBE)", "signs": "agree"}, "in_rev-vdW-DF2": {"bonded": "N to 1 Ir (×2)", "bonded_on_the_clean_face": "N to 1 Ir (×2)", "bonds_to_the_slab_Å": {"N1–Ir(s)": [1.99], "N3–Ir(s)": [1.99]}, "own_bonds_Å": {"N1–H2": 1.03, "N1–N3": 1.27, "N3–H4": 1.03}, "bader_charge_e": 0.2, "bader_charges_e": {"N1": -0.38, "H2": 0.48, "N3": -0.38, "H4": 0.48}, "work_function_eV": {"the_layer_alone": 8.56, "with_it": 7.45}, "wavenumbers_cm-1": "207 284 371 477 529 593 784 1191 1366 1380 3280 3291", "to_the_nearest_spectators_Å": ["N3–F(l) 2.56", "N1–F(l) 2.57", "N1–F(l) 3.08"], "structure_Å": "N1 0.00 0.00 1.90; H2 0.30 0.42 2.80; N3 -0.64 -1.10 1.90; H4 -0.85 -1.58 2.80; Ir(s) 0.33 0.61 0.04; Ir(s) -1.00 -1.70 0.04; F(l) 1.83 -1.79 1.88; F(l) -2.47 0.69 1.88; F(l) 3.01 0.62 1.90"}, "run_times": ["a search for a fragment's layers with the learned potential PET-MAD (118 atoms): 2,085 s on 16 vCPUs (AMD EPYC).", "anneals by molecular dynamics, and relaxations with a learned potential, and not DFT (110 atoms): 94 s on one shared H100.", "relaxations with a learned potential, and not DFT, 2 runs (110 to 114 atoms): 1 s each on one shared H100.", "rev-vdW-DF2 relaxation of a slab in our DFT code, 7 runs (110 to 114 atoms): 66 to 426 s each on 16 vCPUs (AMD EPYC, Intel Xeon).", "rev-vdW-DF2 single point on a slab in our DFT code, with a search for lower electronic states, 3 runs (110 to 114 atoms): 64 to 821 s each on 16 vCPUs (AMD EPYC).", "a search for a fragment's poses with the learned potential PET-MAD (100 atoms): 128 s on 16 vCPUs (AMD EPYC).", "a search for a fragment's poses among spectators with the learned potential PET-MAD (114 atoms): 421 s on 16 vCPUs (AMD EPYC).", "r²SCAN+rVV10 single point on a slab in our DFT code, with a search for lower electronic states, 2 runs (110 to 114 atoms): 309 to 374 s each on 16 vCPUs (AMD EPYC).", "optB88-vdW single point on a slab in our DFT code, with a search for lower electronic states, 2 runs (110 to 114 atoms): 61 to 73 s each on 16 vCPUs (AMD EPYC).", "RPBE single point on a slab in our DFT code, with a search for lower electronic states, 2 runs (110 to 114 atoms): 54 to 162 s each on 16 vCPUs (AMD EPYC, Intel Xeon).", "rev-vdW-DF2 force constants of an adsorbate by finite differences in our DFT code (114 atoms): 780 s on 16 vCPUs (AMD EPYC)."]}